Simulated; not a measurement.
{"formula": "La7Mo7O30", "space_group": "R-3", "property": "vacancy", "of": {"defect": "O vacancy", "site": ["O", "18f", 0.0952, 0.2391, 0.6397], "charge": 0}, "method": {"name": "r²SCAN+U (U = 2.7 eV on Mo) supercell, relaxed in a fixed cell", "program": "dft"}, "notes": ["Those differ slightly, which adds to the error of any difference between the runs, and can by itself fail a check.", "It is in a ferromagnetic supercell of 88 atoms that repeats every 10.9 Å.", "With a U, the energy of elemental O has a shift that is fitted to measured formation enthalpies.", "In the compound the chemical potential of O is at most its element's, and wherever it is lower, the vacancy costs less by as much.", "Only the neutral defect was calculated, though in a crystal with a gap a charged one may cost less.", "An element's sites are numbered in the order in which the structure lists them.", "The remaining notes are on the crystal's structure and ground state.", "The gap in r²SCAN+U may be too narrow, but a U on Mo or W can also open a gap in a crystal that is really a metal.", "r²SCAN+U can choose the wrong magnetic order, or give one to a crystal that really has none."], "caution": "The crystal's structure or ground state is in some doubt; see the notes after the results.", "values": {"formation_energy_with_its_atom_put_in_its_element_eV": 3.66, "element_as": "O₂'s fitted energy", "change_of_net_moment_muB": 2.0}, "structure": {"cell": {"a": 17.081, "c": 6.873}, "sites": [["La", "3a", 0, 0, 0], ["La", "18f", 0.0137, 0.2168, 0.3295], ["Mo", "3b", 0, 0, 0.5], ["Mo", "18f", 0.0088, 0.1965, 0.8292], ["O", "18f", 0.0373, 0.9279, 0.3048], ["O", "18f", 0.0421, 0.4224, 0.6622], ["O", "18f", 0.0522, 0.5936, 0.9737], ["O", "18f", 0.0557, 0.8831, 0.9595], ["O", "18f", 0.0952, 0.2391, 0.6397]], "relaxed_in": "r²SCAN+U (U = 2.7 eV on Mo)", "starting_structure": "a calculated one from the Materials Project"}, "ground_state": {"method": "r²SCAN+U", "program": "dft", "energy_above_hull_meV_per_atom": 1, "magnetic_order": "ferromagnetic", "kind_of_order_is_decided_in_this_method": false}, "notes_on_the_results": {"notes": ["Of the sites that DFT relaxed, the cheapest is O5.", "Relaxing moves the nearest atom, Mo, by 0.07 Å outwards. The distances that shorten by 0.4 Å or more, to under 3.6 Å, are 1 Mo–O from 2.26 to 1.85 Å, 1 O–O from 3.96 to 3.25 Å, 1 O–O from 3.78 to 3.30 Å and 1 O–O from 4.03 to 3.40 Å. One further O atom moves by 0.7 Å.", "The crystal's gap in r²SCAN+U is 1.07 eV, and the vacancy leaves no level deep in it, and no free electrons or holes. Its filled levels lie in the valence band or near it, so any electrons that it frees lie that low, which doesn't rule out a deep donor.", "Taken as a simple anion's, the vacancy frees two electrons. A U can hold them on single atoms, so relaxations were started with them on chosen atoms, and with none chosen. In the lowest, they go mainly to 1 Mo at 1.8 Å, 1 Mo at 4.0 Å and 1 Mo at 4.3 Å from the empty site. The moment within those atoms' spheres is 0.5 μB, against 0.0 in the crystal. Of the four starts, one ended in that state. The start on 1 Mo at 1.8 Å ended with them on 1 Mo at 1.8 Å and 1 Mo at 4.3 Å, 0.14 eV higher. The start on 1 Mo at 3.7 Å and 1 Mo at 3.9 Å ended with them on 1 Mo at 3.9 Å and 1 Mo at 4.3 Å, 0.41 eV higher. The start with none chosen ended with them on 1 Mo at 4.0 Å, 1 Mo at 4.3 Å and 1 Mo at 5.8 Å, 0.13 eV higher, and with a net moment of 6.0 μB in the cell against the lowest's 8.0. Other placements may be lower.", "One La lies 7.1 Å away, about as far as the supercell reaches, yet its bond to one O, which is 4.9 Å from the defect, goes from 2.87 to 2.65 Å. So the distortion may be that of the defect and its copies together, and a lone one's may differ. A learned potential (PET-OMat) gave DFT its first guesses. It also pushed the atoms around this vacancy to look for other minima, and the lowest that it reached in that way led DFT to the form that counts. Such a search can miss a still lower one. Also relaxed: O1, whose vacancy moves to a neighbouring O5 site, 0.14 eV higher; O5 from its first guess, 0.30 eV higher (its largest move is O's 0.67 Å and its shortest new contact is La–O at 2.46 Å); O4, 0.32 eV higher (its largest move is O's 0.38 Å); O2 from a pushed guess, 0.53 eV higher; O2 from its first guess, 0.79 eV higher. A further site was relaxed only with that potential, which can't rule out O3.", "The remaining notes are on the crystal's structure and ground state.", "The magnetic order is undecided, since the lowest states are too close to rank with confidence.", "The gap depends on the order: in r²SCAN+U and on the same k-points, another state, with opposed spins and no net moment, has a gap that is 0.07 eV wider."]}, "run_times": {"this_property": ["The learned potential PET-OMat, relaxations of a supercell with a vacancy (87 atoms, 5 defect positions): 5.2 min on 16 vCPUs (AMD EPYC).", "r²SCAN+U relaxation in a fixed cell, 23 runs (2×2×2 k-mesh, spin-polarised): from 3.3 min (87 atoms, 8 steps) to 9.3 min (87 atoms, 13 steps) on 16 vCPUs (AMD EPYC), summing to 2.0 h.", "r²SCAN+U single point, 5 runs (spin-polarised): from 16 s (44 atoms, 16 k-points) to 4.2 min (88 atoms, 3×3×3 k-mesh) on 16 vCPUs (AMD EPYC), summing to 12 min.", "r²SCAN+U relaxation in a fixed cell (87 atoms, 2×2×2 k-mesh, spin-polarised, 12 steps): 30 min on 16 vCPUs (AMD EPYC).", "Together these used 45 vCPU-hours.", "Its runs, timed or not, include those on the perfect crystal, but not any shared ones behind its element's energy."]}}